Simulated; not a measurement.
{"formula": "RbAgMg2F6", "space_group": "P4/mmm", "property": "spin–orbit splittings at the band edges", "method": {"name": "r²SCAN with spin–orbit coupling", "program": "dft", "known_error": "In our tests on 11 semiconductors with no atom heavier than tellurium, r²SCAN's split-off energies were typically 5% under the measured ones (in Carrier and Wei, arXiv:cond-mat/0403409), while its gaps are usually too narrow, and its spin splittings have had only one test against measurement (Sakano et al., arXiv:1205.3005)."}, "notes": ["The bands, and so the gap, were made self-consistent with spin–orbit coupling, with no atom moved.", "The crystal has an inversion, which with time reversal keeps every level twofold, so no band's spins are split.", "The remaining notes are on the crystal's structure and ground state.", "r²SCAN puts Cu's and Ag's filled d levels too high, so such a compound's gap is typically 1 to 2 eV too narrow, and can close."], "structure": {"cell": {"a": 3.987, "c": 7.964}, "sites": [["Rb", "1a", 0, 0, 0], ["Ag", "1b", 0, 0, 0.5], ["Mg", "2h", 0.5, 0.5, 0.2565], ["F", "1c", 0.5, 0.5, 0], ["F", "1d", 0.5, 0.5, 0.5], ["F", "4i", 0, 0.5, 0.2597]], "relaxed_in": "r²SCAN", "starting_structure": "a calculated one, made by putting other elements into a structure from the Materials Project or the Crystallography Open Database and relaxing it with the learned potential PET-OMat"}, "values": {"r²SCAN_gap_without_the_coupling_eV": 3.81, "r²SCAN_gap_with_the_coupling_eV": 3.68, "valence_top_at": "R", "conduction_bottom_at": "Γ", "valence_spin_splitting_meV": 0, "valence_spin_splitting_coefficient_α_eV_Å": 0, "conduction_spin_splitting_meV": 0, "conduction_spin_splitting_coefficient_α_eV_Å": 0}, "ground_state": {"method": "r²SCAN", "program": "dft", "energy_above_hull_meV_per_atom": 11, "magnetic_order": "none"}, "notes_on_the_results": {"notes": ["Without the coupling, neither edge is a threefold level that lies clear of the other bands, so no split-off energy is given."]}, "run_times": {"this_property": ["r²SCAN+SOC single point with band energies (10 atoms, 64 k-points, with a search for the band edges over many further k-points): 6 s on 16 vCPUs (Intel Xeon)."]}}